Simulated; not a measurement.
{"formula": "Sc3FeRu4", "space_group": "P4/mmm", "property": "electric field gradients and quadrupole couplings", "method": {"name": "r²SCAN", "program": "dft", "known_error": "In our tests on 74 crystals, none a known magnet or with a U, 83 quadrupole couplings lay typically 10% from the measured ones, but small ones can be far off, and in four salts with nearly degenerate d orbitals Fe's Mössbauer splittings were mostly 1.6 to 3 times too large."}, "notes": ["The gradients are those of the magnetic state, whose order, uneven filling of the orbitals or slight distortion can give a site a gradient or an asymmetry that the structure's symmetry forbids. An NQR line leaves out the hyperfine field of that order, which would split it.", "The remaining notes are on the crystal's structure and ground state.", "r²SCAN puts the magnetic metals Cr, Fe and Co too low in energy beside many of their compounds, so one that has been made can seem unstable, most of all where that element is among its competing phases.", "A non-collinear magnetic order, of which none was calculated, may be lower.", "r²SCAN can give a metal moments that are too large, or that the real one lacks, and can choose the wrong order."], "caution": "Some of these results are doubtful; see the notes after them.", "values": {"sites": null}, "structure": {"cell": {"a": 3.141, "c": 12.55}, "sites": [["Sc", "1a", 0, 0, 0], ["Sc", "2g", 0, 0, 0.256], ["Fe", "1b", 0, 0, 0.5], ["Ru", "2h", 0.5, 0.5, 0.1291], ["Ru", "2h", 0.5, 0.5, 0.3898]], "relaxed_in": "r²SCAN", "starting_structure": "a calculated one from the Alexandria database"}, "ground_state": {"method": "r²SCAN", "program": "dft", "energy_above_hull_meV_per_atom": 53, "magnetic_order": "antiferromagnetic"}, "notes_on_the_results": {"notes": ["The gradients are for atoms at rest. Vzz is the tensor's principal value of largest size, in 10²¹ V/m², and η its asymmetry. C_Q is the size of eQVzz/h, for ⁴⁵Sc, which has spin 7/2 and Q = −220 mb (Stone, IAEA, INDC(NDS)-0833, 2021). A site's number counts its element's sites in the structure's order. None is given as a value, since a gradient at Sc didn't settle.", "The gradient at Sc1 didn't settle, since its Vzz of about −0.15 changes by 0.07 on a coarser mesh of k-points.", "At Sc2, Vzz = −0.48 along c and η = 0.16, so ⁴⁵Sc has C_Q = 2.56 MHz and its highest NQR line at 0.548 MHz. A coarser mesh of k-points changes it by 7%.", "Vzz at other sites: Fe +0.98, Ru1 +1.32, Ru2 +1.73.", "At another element's site that isn't called unsure, a coarser mesh of k-points may change the gradient by up to a quarter, or by 0.04 × 10²¹ V/m² where it is small.", "The remaining notes are on the crystal's structure and ground state.", "In its magnetic order, a distortion shifts atoms by up to 0.03 Å, which is averaged out in the structure that is given."]}, "run_times": {"this_property": ["r²SCAN single point with electric field gradients, 2 runs (32 atoms, spin-polarised): 69 s (120 k-points) and 2.0 min (192 k-points) on 16 vCPUs (AMD EPYC)."]}}